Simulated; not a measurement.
{"film": "amorphous InGaZnO₄ (cooled at 270 K/ps)", "defect": "an oxygen vacancy", "method": "Plane-wave PAW DFT in VASP 6.6.1, with the potentials In_d, Ga_d_GW, Zn, O and H, at 450 eV, in a periodic amorphous cell of about 72 metal atoms, made self-consistent at the one k-point (¼, ¼, ¼). Each run begins with a rough one in PBEsol, which in a charged cell gives a BRMIX warning, as it starts from neutral atoms. Every run is a single point at a structure that r²SCAN relaxed in our DFT code, in a cell that a learned potential had quenched. A defect's structure is a minimum from a search about one site. It needn't be the lowest there, nor its charge the stable one. The cell has one defect for about 100 O, and a uniform background cancels any charge. Its O are matched to the perfect film's by the least movement, which also names any vacant site, and a distance from the defect is from the nearest of that site and its H. r²SCAN and LAK are meta-GGAs, and HSE06 is a screened hybrid. A hyperfine coupling, as ESR or ENDOR sees it, is between the cell's one unpaired electron and a nucleus, with the atoms at rest, scalar relativity and no spin–orbit coupling. It has an isotropic (Fermi contact) part and a dipolar one, and its principal values include both. The core's polarisation is included for O, and left out for the metals. The nuclear g-factors are 5.586 for ¹H, −0.758 for ¹⁷O, 1.231 for ¹¹⁵In, 1.344 for ⁶⁹Ga and 0.350 for ⁶⁷Zn, from PySCF's table. An atom's spin is that within its own sphere, so the atoms' spins add up to less than one, and H's small sphere holds only about 37% of a neutral H atom's. The spread is the share of the atoms over which the spin lies, by the participation ratio of their spins' sizes. The pattern's standard deviation is that in field of all the ESR lines together, resolved splittings included, from the couplings of all the cell's In, Ga and H, taken as those isotopes, over all directions, at a g of 2 and in a much greater field. It isn't one line's width, and where one nucleus gives most of it, ESR may see separate lines. In, Ga and Zn count as bonded to O within 2.65, 2.35 and 2.5 Å, and to H within 2.45, 2.2 and 2.25, and H to O within 1.3.", "film's_making": "The film is modelled by 8 cubic, periodic and stoichiometric cells of 168 atoms, with no surface and no hydrogen of their own. A learned potential cooled each from a melt, at 270 K/ps from 1,900 to 700 K, at no pressure. r²SCAN relaxed the cells to zero pressure, though a cube keeps a shear stress of about 1 GPa, and aged them: it put a vacancy (neutral, and +2) or a proton at each O, or a hydride beside each metal atom, relaxed, undid that and relaxed again, and kept any form that was over 0.04 eV lower with no O–O or metal–metal bond. A wider search can still find lower ones. A sputtered or ALD film isn't made so, and its structure may differ.", "known_errors": "Such a form is almost never the stable one, and many sites have none. Of about 2,100, 99% lay over the mean of the two neighbouring charges in HSE06, and a neutral H atom by 1.7 to 3.2 eV. In eight small radicals in r²SCAN, each element's largest principal values were on average within 3% of those of PySCF with all electrons. In another, whose spin lies in a p orbital of O, r²SCAN's isotropic part there was 50% too large, and HSE06's 4%. At a Zn with spin in its d shell, the core's term that is left out can exceed the isotropic coupling. In six defects' cells in r²SCAN, four k-points moved the largest isotropic coupling by at most 3%, though in three the gap closed, so a larger cell, which wasn't tried, might not hold the electron so. LAK's and HSE06's values are at r²SCAN's structure, and would differ at their own. No second code has repeated a film.", "lab_check": "Against the largest principal values at ten nuclei, of interstitial Zn in ZnSe, H in CaF₂, muonium in MgO and the radicals ZnH, GaO and InO, HSE06's median miss was 5%, with eight within 30%, which passes our bars of 15% and three quarters. r²SCAN's was 5%, and LAK's 6%. But the only Ga and In among them, in GaO and InO, were 46 and 68% too small in HSE06, 30 and 44% in r²SCAN, and 10 and 12% in LAK. We found no measured coupling of a vacancy, or in a film.", "series": "Hyperfine couplings: oxygen vacancies in amorphous InGaZnO₄ (cooled at 270 K/ps)", "cell": {"name": "cell 2, site 153, from a later search", "atoms_with_no_defect": "In24 Ga24 Zn24 O96", "side_Å": 13.05, "film's_density_g/cm³": 5.75}, "charge": "+1", "metals_about_the_vacant_site_in_the_perfect_film": "InGaZn2", "atoms_within_4_Å_of_the_defect_or_described_below,_by_their_numbers_in_this_cell,_xyz_in_Å": "the vacant site: 0.00 0.00 0.00; Ga 37: 1.42 0.66 -0.79; Zn 65: -0.45 -1.94 -0.78; In 5: -0.93 1.78 1.10; O 123: 0.92 2.13 0.15; O 129: -1.86 -0.38 1.74; Zn 54: -0.17 -0.91 2.49; O 116: 0.93 0.61 -2.52; O 103: 1.68 -0.91 2.20; O 139: -2.26 -1.43 -1.53; O 162: 0.04 1.19 2.98; O 72: 3.25 0.53 -0.66; O 161: 0.49 -2.36 -2.39; O 140: -2.15 1.35 -2.39; Ga 27: -3.17 0.20 -1.45; O 73: -1.18 -3.38 0.34; O 152: -1.95 3.17 -0.27; Zn 55: 1.51 -1.02 -3.40; In 23: -2.66 -2.40 1.59; Ga 33: 1.37 3.90 0.65", "about_this_form": ["In r²SCAN this form's highest filled level lies over the conduction edge or within 0.6 eV of it, so in a larger cell the band may take its electrons."], "electrons": "one more than O²⁻, OH⁻, H⁻ and H₂ need", "spin's_spread": {"r²SCAN": 0.059, "LAK": 0.058, "HSE06": 0.05}, "atom_with_the_most_spin_in_its_sphere": {"r²SCAN": "Ga 37", "LAK": "Ga 37", "HSE06": "Ga 37"}, "nuclei,_which_are_any_H_and_the_atoms_with_the_most_spin_or_contact_density": [{"nucleus": "⁶⁹Ga of atom 37", "neighbours": "O at 1.80, 1.82 and 1.83 Å; nearest metal Zn at 3.11 Å", "from_the_defect_Å": 1.75, "in_the_perfect_film": "O at 1.80, 1.82, 1.85 and 1.88 Å; nearest metal In at 2.97 Å", "moved_from_there_Å": 0.21, "spin_in_s,_p_and_d": {"r²SCAN": "0.053 0.065 0.011", "LAK": "0.053 0.064 0.010", "HSE06": "0.056 0.069 0.013"}, "isotropic_coupling_MHz": {"r²SCAN": 1016, "LAK": 1025, "HSE06": 1046}, "principal_values_MHz": {"r²SCAN": [970, 971, 1108], "LAK": [975, 976, 1126], "HSE06": [997, 998, 1143]}}, {"nucleus": "¹⁷O of atom 116", "neighbours_(and_how_many_O_each_metal_has)": "Ga at 1.80 Å (3 O), Zn at 1.94 Å (5 O), In at 2.11 Å (6 O)", "from_the_defect_Å": 2.75, "in_the_perfect_film": "Ga at 1.80 Å (4 O), Zn at 1.93 Å (5 O), In at 2.10 Å (6 O)", "moved_from_there_Å": 0.22, "spin_in_s,_p_and_d": {"r²SCAN": "0.005 0.073 0.000", "LAK": "0.005 0.076 0.000", "HSE06": "0.006 0.071 0.000"}, "isotropic_coupling_MHz": {"r²SCAN": -45.7, "LAK": -48.3, "HSE06": -45.5}, "principal_values_MHz": {"r²SCAN": [-31.0, -31.1, -75.1], "LAK": [-33.9, -34.2, -76.8], "HSE06": [-30.7, -31.0, -74.7]}}, {"nucleus": "⁶⁷Zn of atom 65", "neighbours": "O at 1.92, 1.97 and 2.02 Å; nearest metal Zn at 2.79 Å", "from_the_defect_Å": 2.13, "in_the_perfect_film": "O at 1.97, 1.98, 1.99 and 2.02 Å; nearest metal Zn at 2.80 Å", "moved_from_there_Å": 0.29, "spin_in_s,_p_and_d": {"r²SCAN": "0.030 0.031 0.005", "LAK": "0.029 0.032 0.007", "HSE06": "0.032 0.033 0.005"}, "isotropic_coupling_MHz": {"r²SCAN": 136, "LAK": 127, "HSE06": 138}, "principal_values_MHz": {"r²SCAN": [129, 131, 148], "LAK": [119, 121, 140], "HSE06": [131, 133, 151]}}, {"nucleus": "¹⁷O of atom 123", "neighbours_(and_how_many_O_each_metal_has)": "Ga at 1.82 Å (3 O), Ga at 1.89 Å (4 O), In at 2.11 Å (6 O)", "from_the_defect_Å": 2.33, "in_the_perfect_film": "Ga at 1.82 Å (4 O), Ga at 1.83 Å (4 O), In at 2.12 Å (6 O)", "moved_from_there_Å": 0.53, "spin_in_s,_p_and_d": {"r²SCAN": "0.007 0.033 0.000", "LAK": "0.007 0.036 0.000", "HSE06": "0.008 0.032 0.000"}, "isotropic_coupling_MHz": {"r²SCAN": -64.2, "LAK": -64.4, "HSE06": -68.4}, "principal_values_MHz": {"r²SCAN": [-57.1, -57.6, -78.0], "LAK": [-57.5, -57.7, -77.9], "HSE06": [-60.9, -61.6, -82.7]}}, {"nucleus": "⁶⁹Ga of atom 33", "neighbours": "O at 1.84, 1.85, 1.85 and 1.89 Å; nearest metal Ga at 3.06 Å", "from_the_defect_Å": 4.18, "in_the_perfect_film": "O at 1.83, 1.84, 1.84 and 1.84 Å; nearest metal In at 3.03 Å", "moved_from_there_Å": 0.25, "spin_in_s,_p_and_d": {"r²SCAN": "0.004 0.005 0.001", "LAK": "0.004 0.005 0.001", "HSE06": "0.004 0.006 0.001"}, "isotropic_coupling_MHz": {"r²SCAN": 80.2, "LAK": 73.5, "HSE06": 77.1}, "principal_values_MHz": {"r²SCAN": [76.1, 76.5, 88.2], "LAK": [69.0, 69.4, 82.0], "HSE06": [72.8, 73.1, 85.3]}}, {"nucleus": "¹¹⁵In of atom 5", "neighbours": "O at 2.06, 2.11, 2.20, 2.20, 2.44 and 2.45 Å; nearest metal Zn at 2.98 Å", "from_the_defect_Å": 2.29, "in_the_perfect_film": "O at 2.07, 2.12, 2.16, 2.24, 2.29 and 2.32 Å; nearest metal Ga at 2.97 Å", "moved_from_there_Å": 0.46, "spin_in_s,_p_and_d": {"r²SCAN": "0.005 0.005 0.001", "LAK": "0.003 0.004 0.001", "HSE06": "0.005 0.005 0.001"}, "isotropic_coupling_MHz": {"r²SCAN": 141, "LAK": 98, "HSE06": 140}, "principal_values_MHz": {"r²SCAN": [134, 135, 155], "LAK": [91, 92, 111], "HSE06": [132, 133, 156]}}], "ESR_pattern's_standard_deviation_mT": {"whole": {"r²SCAN": 45.2, "LAK": 43.4, "HSE06": 45.6}, "without_the_nucleus_that_adds_most": {"r²SCAN": 19.7, "LAK": 14.0, "HSE06": 18.0}}, "run_times": ["r²SCAN single point with spin, and hyperfine couplings, in VASP (167 atoms): 2,576 s on 16 vCPUs (AMD EPYC).", "LAK single point with spin, and hyperfine couplings, in VASP (167 atoms): 2,247 s on 16 vCPUs (AMD EPYC).", "HSE06 single point with spin, and hyperfine couplings, in VASP (167 atoms): 3,209 s on 32 vCPUs (Intel Xeon)."]}